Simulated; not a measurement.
{"formula": "Hf2Mn12P7", "space_group": "P-6", "property": "electric field gradients and quadrupole couplings", "method": {"name": "r²SCAN", "program": "dft", "known_error": "In our tests on 74 crystals, none a known magnet or with a U, 83 quadrupole couplings lay typically 10% from the measured ones, but small ones can be far off, and in four salts with nearly degenerate d orbitals Fe's Mössbauer splittings were mostly 1.6 to 3 times too large."}, "notes": ["The gradients are for atoms at rest. Vzz is the tensor's principal value of largest size. A coupling is the size of eQVzz/h, for the isotope's tabulated quadrupole moment Q (Stone, IAEA, INDC(NDS)-0833, 2021). A site's number counts its element's sites in the structure's order.", "Spin–orbit coupling is left out, which can move the gradients at and beside Hf. In our tests it moved some heavy elements' by next to nothing, and Bi's in Bi₂Se₃ by over half.", "The remaining notes are on the crystal's structure and ground state.", "r²SCAN can give a metal moments that are too large, or that the real one lacks, and can choose the wrong order.", "r²SCAN's large moments on Mn made several metals' volumes over 5% too large in our tests."], "caution": "Some of these results are doubtful; see the notes after them.", "structure": {"cell": {"a": 9.4, "c": 3.524}, "sites": [["Hf", "1a", 0, 0, 0], ["Hf", "1d", "1/3", "2/3", 0.5], ["Mn", "3j", 0.0982, 0.3831, 0], ["Mn", "3j", 0.3855, 0.2197, 0], ["Mn", "3k", 0.0552, 0.7673, 0.5], ["Mn", "3k", 0.5325, 0.1071, 0.5], ["P", "1e", "2/3", "1/3", 0], ["P", "3j", 0.0895, 0.6217, 0], ["P", "3k", 0.2421, 0.0445, 0.5]], "relaxed_in": "r²SCAN", "starting_structure": "a calculated one from the Alexandria database"}, "values": {"sites": {"Hf1": {"Vzz_1e21_V_per_m2": 2.86, "asymmetry": 0.86, "isotope": "177Hf", "quadrupole_coupling_size_MHz": 233, "highest_NQR_line_MHz": 46.0}, "Hf2": {"Vzz_1e21_V_per_m2": -2.43, "asymmetry": 0.04, "isotope": "177Hf", "quadrupole_coupling_size_MHz": 198, "highest_NQR_line_MHz": 42.4}, "Mn1": {"Vzz_1e21_V_per_m2": -2.46, "asymmetry": 0.53, "Vzz_axis": "at right angles to c", "isotope": "55Mn", "quadrupole_coupling_size_MHz": 19.6, "highest_NQR_line_MHz": 5.61}, "Mn2": {"Vzz_1e21_V_per_m2": 2.05, "asymmetry": 0.54, "isotope": "55Mn", "quadrupole_coupling_size_MHz": 16.3, "highest_NQR_line_MHz": 4.66}, "Mn3": {"Vzz_1e21_V_per_m2": 3.4, "asymmetry": 0.57, "Vzz_axis": "at right angles to c", "isotope": "55Mn", "quadrupole_coupling_size_MHz": 27.1, "highest_NQR_line_MHz": 7.7}, "Mn4": {"Vzz_1e21_V_per_m2": 3.35, "asymmetry": 0.54, "Vzz_axis": "at right angles to c", "isotope": "55Mn", "quadrupole_coupling_size_MHz": 26.8, "highest_NQR_line_MHz": 7.64}, "P1": {"Vzz_1e21_V_per_m2": 2.76, "asymmetry": 0.45}, "P2": {"Vzz_1e21_V_per_m2": -2.59, "asymmetry": 0.08}, "P3": {"Vzz_1e21_V_per_m2": 2.3, "asymmetry": 0.17}}}, "ground_state": {"method": "r²SCAN", "program": "dft", "energy_above_hull_meV_per_atom": 13, "magnetic_order": "antiferromagnetic", "kind_of_order_is_decided_in_this_method": false}, "notes_on_the_results": {"notes": ["By Löwdin's projections, Mn1's d orbitals hold 5.95 electrons, and dxy + dx²−y² − (dxz + dyz)/2 − dz² is −0.07, with z along the axis of Vzz; Mn3's d orbitals hold 5.98 electrons, and dxy + dx²−y² − (dxz + dyz)/2 − dz² is +0.14, with z along the axis of Vzz; Mn4's d orbitals hold 5.69 electrons, and dxy + dx²−y² − (dxz + dyz)/2 − dz² is +0.11, with z along the axis of Vzz. These counts move charge from anions to cations, so they compare only between sites with like neighbours, and to about 0.03 electron. A positive imbalance makes Vzz more positive, but uneven p orbitals, which aren't counted, often outweigh it.", "At Hf1, Hf2, P1, P2 and P3, a coarser mesh of k-points may change the gradient by up to a quarter, or by 0.04 × 10²¹ V/m² where it is small.", "The gradients are those of the magnetic state, whose order, uneven filling of the orbitals or slight distortion can give a site a gradient or an asymmetry that the structure's symmetry forbids. Where it makes a site's atoms differ, the largest is given. Vzz runs from −2.46 to −1.16 at Mn1, from −1.74 to +2.05 at Mn2, from −1.97 to +3.40 at Mn3, from +1.79 to +3.35 at Mn4, from −2.59 to +1.51 at P2 and from +1.69 to +2.30 at P3. An NQR line leaves out the hyperfine field of that order, which would split it.", "Where the asymmetry is near 1, Vzz's sign and axis say little.", "The remaining notes are on the crystal's structure and ground state.", "The crystal lies 13 meV per atom above another structure of this formula, one from Alexandria in space group P-6, which starts out like this one and relaxes to a lower minimum.", "The magnetic order is undecided, since the lowest states are too close to rank with confidence.", "A non-collinear magnetic order, of which none was calculated, is likely to be lower.", "In its magnetic order, a distortion strains the crystal by up to 0.3% and shifts atoms by up to 0.10 Å, which is averaged out in the structure that is given."]}, "run_times": {"this_property": ["r²SCAN single point with electric field gradients, 2 runs (42 atoms, spin-polarised): 5.0 min (108 k-points) and 13 min (192 k-points) on 16 vCPUs (Intel Xeon).", "r²SCAN single point (42 atoms, 252 k-points, spin-polarised): 21 min on 16 vCPUs (Intel Xeon).", "Together these used 10 vCPU-hours."]}}